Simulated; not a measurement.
{"material": "amorphous Be₀.₆Ti₀.₄O₁.₄ on 4H-SiC", "family": "amorphous insulators on GaN and silicon carbide", "design": {"channel": "4H-SiC", "host": "Be", "guest": "Ti", "share": 0.4, "nitrogen": 0}, "what": "one periodic stack of amorphous Be₀.₆Ti₀.₄O₁.₄ and 4H-SiC(0001), with two interfaces", "formula": "Be29Ti19C120H24O79Si120", "method": "Quenched from the melt with the learned potential PET-MAD, and partly relaxed in r²SCAN with the channel's inner planes held. The barriers use this stack's line-up, HSE06 edges for the channel, and dielectric-dependent PBE0 edges for the vibrating glass. The channel is two mirrored halves, whose backs are capped with hydrogen and face each other across a gap.", "check_against_measurements": {"summary": "Barriers for holes were compared with 18 photoemission values from three groups, mostly of simple oxides on GaN. A change of insulator within one group's values was 0.63 eV off, against 1.03 eV for predicting no change, but among the metal oxides alone it was hardly better than predicting no change. Barriers for electrons failed the same check (1.6 eV off, no better than no change), and oxynitrides, the interface's own dipole and the other properties are unchecked.", "properties": {"barrier for holes": {"bar": "missed, with an error in a change of 0.63 eV, where 0.5 was allowed and predicting no change gives 1.03", "least_change_taken_as_resolved": "0.65 eV"}}, "failed": {"barrier for electrons": "an error in a change of 1.63 eV, against a bar of 0.50 and 1.60 for predicting no change"}}, "known_limit": "Against 12 measured cases on GaN and SiC, ten of this method's conduction edges were within about 0.8 eV, as often high as low. MgO's was about 3 eV too low, and that of an oxide of Al and Ti 1.5 eV too high. So a change in the barrier for electrons between insulators was no better than predicting none.", "caveats": ["By our own rule, a cell is partly crystallised if its cations' strongest Bragg peak is over half a perfect crystal's. Glassy ones have 0.15 to 0.4 of it, and some lie between.", "The hybrid's gaps of these glasses can miss those of real films by about 2 eV either way. Silica's is 9.9 eV against a measured 8.9 (Afanas'ev and Stesmans, 2000), and MgO's barriers on GaN are 2.3 eV for holes and 0.1 for electrons, against a measured 1.2 and 2.8 (Supardan and colleagues, 2019)."], "quench_ps": 15.0, "partly_crystallised": false, "strongest_bragg_peak_of_the_cations": 0.17, "barriers_ev": {"electrons": -0.274, "holes": 2.398}, "r2scan_gap_at_one_k_point_ev": 1.607, "largest_force_left_ev_angstrom": 0.078, "structure_from_learned_potential": {"lattice_angstrom": [[9.228, 5.328, 0.0], [-9.228, 5.328, 0.0], [0.0, 0.0, 44.166]], "sites_fractional": [["Si", 0.9995, 0.5021, 0.6192], ["Si", 0.1671, 0.8418, 0.6212], ["Si", 0.9878, 0.9935, 0.622], ["Si", 0.1641, 0.3328, 0.6208], ["Si", 0.3347, 0.6665, 0.6195], ["Si", 0.327, 0.167, 0.6198], ["Si", 0.497, 0.4989, 0.6203], ["Si", 0.6626, 0.8353, 0.6215], ["Si", 0.4988, 0.0, 0.6204], ["Si", 0.6581, 0.3315, 0.6212], ["Si", 0.8365, 0.6666, 0.6198], ["Si", 0.8308, 0.17, 0.6196], ["C", 0.1677, 0.6719, 0.6071], ["C", 0.3335, 0.0031, 0.6062], ["C", 0.1574, 0.1626, 0.6071], ["C", 0.3305, 0.4985, 0.6058], ["C", 0.4986, 0.8335, 0.6055], ["C", 0.4949, 0.3331, 0.6057], ["C", 0.6664, 0.668, 0.6078], ["C", 0.8283, 0.0007, 0.6066], ["C", 0.6636, 0.1683, 0.6064], ["C", 0.829, 0.4964, 0.6064], ["C", 0.9993, 0.8354, 0.6057], ["C", 0.9996, 0.3351, 0.606], ["Si", 0.1671, 0.6683, 0.5638], ["Si", 0.3333, 0.0003, 0.5636], ["Si", 0.1644, 0.1655, 0.564], ["Si", 0.3329, 0.4995, 0.5634], ["Si", 0.5, 0.8334, 0.5633], ["Si", 0.4992, 0.3333, 0.5634], ["Si", 0.6666, 0.6671, 0.5641], ["Si", 0.8325, 0.9999, 0.5637], ["Si", 0.6659, 0.167, 0.5636], ["Si", 0.8321, 0.4989, 0.5635], ["Si", 0.0003, 0.8342, 0.5635], ["Si", 0.0001, 0.3335, 0.5634], ["C", 0.1667, 0.5, 0.5493], ["C", 0.3333, 0.8333, 0.5493], ["C", 0.1667, 1.0, 0.5493], ["C", 0.3333, 0.3333, 0.5493], ["C", 0.5, 0.6667, 0.5493], ["C", 0.5, 0.1667, 0.5493], ["C", 0.6667, 0.5, 0.5493], ["C", 0.8333, 0.8333, 0.5493], ["C", 0.6667, 1.0, 0.5493], ["C", 0.8333, 0.3333, 0.5493], ["C", 0.0, 0.6667, 0.5493], ["C", 0.0, 0.1667, 0.5493], ["Si", 0.1667, 0.5, 0.5065], ["Si", 0.3333, 0.8333, 0.5065], ["Si", 0.1667, 1.0, 0.5065], ["Si", 0.3333, 0.3333, 0.5065], ["Si", 0.5, 0.6667, 0.5065], ["Si", 0.5, 0.1667, 0.5065], ["Si", 0.6667, 0.5, 0.5065], ["Si", 0.8333, 0.8333, 0.5065], ["Si", 0.6667, 1.0, 0.5065], ["Si", 0.8333, 0.3333, 0.5065], ["Si", 0.0, 0.6667, 0.5065], ["Si", 0.0, 0.1667, 0.5065], ["C", 0.1667, 0.6667, 0.4922], ["C", 0.3333, 0.0, 0.4922], ["C", 0.1667, 0.1667, 0.4922], ["C", 0.3333, 0.5, 0.4922], ["C", 0.5, 0.8333, 0.4922], ["C", 0.5, 0.3333, 0.4922], ["C", 0.6667, 0.6667, 0.4922], ["C", 0.8333, 0.0, 0.4922], ["C", 0.6667, 0.1667, 0.4922], ["C", 0.8333, 0.5, 0.4922], ["C", 0.0, 0.8333, 0.4922], ["C", 0.0, 0.3333, 0.4922], ["Si", 0.1667, 0.6667, 0.4494], ["Si", 0.3333, 0.0, 0.4494], ["Si", 0.1667, 0.1667, 0.4494], ["Si", 0.3333, 0.5, 0.4494], ["Si", 0.5, 0.8333, 0.4494], ["Si", 0.5, 0.3333, 0.4494], ["Si", 0.6667, 0.6667, 0.4494], ["Si", 0.8333, 0.0, 0.4494], ["Si", 0.6667, 0.1667, 0.4494], ["Si", 0.8333, 0.5, 0.4494], ["Si", 0.0, 0.8333, 0.4494], ["Si", 0.0, 0.3333, 0.4494], ["C", 1.0, 0.5, 0.4353], ["C", 0.1667, 0.8333, 0.4353], ["C", 0.0, 0.0, 0.4353], ["C", 0.1667, 0.3333, 0.4353], ["C", 0.3333, 0.6667, 0.4353], ["C", 0.3333, 0.1667, 0.4353], ["C", 0.5, 0.5, 0.4353], ["C", 0.6667, 0.8333, 0.4353], ["C", 0.5, 1.0, 0.4353], ["C", 0.6667, 0.3333, 0.4353], ["C", 0.8333, 0.6667, 0.4353], ["C", 0.8333, 0.1667, 0.4353], ["Si", 1.0, 0.5, 0.3924], ["Si", 0.1667, 0.8333, 0.3924], ["Si", 0.0, 0.0, 0.3924], ["Si", 0.1667, 0.3333, 0.3924], ["Si", 0.3333, 0.6667, 0.3924], ["Si", 0.3333, 0.1667, 0.3924], ["Si", 0.5, 0.5, 0.3924], ["Si", 0.6667, 0.8333, 0.3924], ["Si", 0.5, 1.0, 0.3924], ["Si", 0.6667, 0.3333, 0.3924], ["Si", 0.8333, 0.6667, 0.3924], ["Si", 0.8333, 0.1667, 0.3924], ["C", 0.1667, 0.6667, 0.3782], ["C", 0.3333, 0.0, 0.3782], ["C", 0.1667, 0.1667, 0.3782], ["C", 0.3333, 0.5, 0.3782], ["C", 0.5, 0.8333, 0.3782], ["C", 0.5, 0.3333, 0.3782], ["C", 0.6667, 0.6667, 0.3782], ["C", 0.8333, 0.0, 0.3782], ["C", 0.6667, 0.1667, 0.3782], ["C", 0.8333, 0.5, 0.3782], ["C", 0.0, 0.8333, 0.3782], ["C", 0.0, 0.3333, 0.3782], ["H", 0.1667, 0.6667, 0.3539], ["H", 0.3333, 0.0, 0.3539], ["H", 0.1667, 0.1667, 0.3539], ["H", 0.3333, 0.5, 0.3539], ["H", 0.5, 0.8333, 0.3539], ["H", 0.5, 0.3333, 0.3539], ["H", 0.6667, 0.6667, 0.3539], ["H", 0.8333, 0.0, 0.3539], ["H", 0.6667, 0.1667, 0.3539], ["H", 0.8333, 0.5, 0.3539], ["H", 0.0, 0.8333, 0.3539], ["H", 0.0, 0.3333, 0.3539], ["Si", 0.9949, 0.5003, 0.9989], ["Si", 0.1647, 0.8351, 0.9985], ["Si", 0.997, 0.0074, 0.0011], ["Si", 0.167, 0.3381, 0.0002], ["Si", 0.3324, 0.6703, 0.0001], ["Si", 0.3274, 0.1675, 0.9984], ["Si", 0.4986, 0.5059, 0.9997], ["Si", 0.6708, 0.8399, 0.9981], ["Si", 0.4982, 0.0016, 0.9986], ["Si", 0.6668, 0.3323, 0.9998], ["Si", 0.833, 0.6719, 0.0015], ["Si", 0.8271, 0.1646, 0.001], ["C", 0.1634, 0.6676, 0.0132], ["C", 0.3309, 0.0011, 0.0129], ["C", 0.1659, 0.1718, 0.0147], ["C", 0.3318, 0.5037, 0.0146], ["C", 0.4998, 0.8354, 0.0131], ["C", 0.4984, 0.3354, 0.012], ["C", 0.6649, 0.67, 0.0139], ["C", 0.8318, 0.0024, 0.0157], ["C", 0.6628, 0.1664, 0.0152], ["C", 0.8311, 0.5016, 0.0143], ["C", 0.002, 0.8398, 0.014], ["C", 0.9977, 0.3348, 0.0131], ["Si", 0.166, 0.6669, 0.0565], ["Si", 0.3328, 0.0001, 0.0562], ["Si", 0.1666, 0.1677, 0.0571], ["Si", 0.3332, 0.5008, 0.0571], ["Si", 0.5004, 0.8339, 0.0563], ["Si", 0.4997, 0.3335, 0.0561], ["Si", 0.666, 0.6675, 0.0567], ["Si", 0.8328, 0.0001, 0.0574], ["Si", 0.6656, 0.1661, 0.0572], ["Si", 0.8329, 0.4999, 0.0569], ["Si", 0.001, 0.8349, 0.0569], ["Si", 0.9997, 0.3335, 0.0566], ["C", 0.1667, 0.5, 0.0711], ["C", 0.3333, 0.8333, 0.0711], ["C", 0.1667, 1.0, 0.0711], ["C", 0.3333, 0.3333, 0.0711], ["C", 0.5, 0.6667, 0.0711], ["C", 0.5, 0.1667, 0.0711], ["C", 0.6667, 0.5, 0.0711], ["C", 0.8333, 0.8333, 0.0711], ["C", 0.6667, 1.0, 0.0711], ["C", 0.8333, 0.3333, 0.0711], ["C", 0.0, 0.6667, 0.0711], ["C", 0.0, 0.1667, 0.0711], ["Si", 0.1667, 0.5, 0.114], ["Si", 0.3333, 0.8333, 0.114], ["Si", 0.1667, 1.0, 0.114], ["Si", 0.3333, 0.3333, 0.114], ["Si", 0.5, 0.6667, 0.114], ["Si", 0.5, 0.1667, 0.114], ["Si", 0.6667, 0.5, 0.114], ["Si", 0.8333, 0.8333, 0.114], ["Si", 0.6667, 1.0, 0.114], ["Si", 0.8333, 0.3333, 0.114], ["Si", 0.0, 0.6667, 0.114], ["Si", 0.0, 0.1667, 0.114], ["C", 0.1667, 0.6667, 0.1283], ["C", 0.3333, 0.0, 0.1283], ["C", 0.1667, 0.1667, 0.1283], ["C", 0.3333, 0.5, 0.1283], ["C", 0.5, 0.8333, 0.1283], ["C", 0.5, 0.3333, 0.1283], ["C", 0.6667, 0.6667, 0.1283], ["C", 0.8333, 0.0, 0.1283], ["C", 0.6667, 0.1667, 0.1283], ["C", 0.8333, 0.5, 0.1283], ["C", 0.0, 0.8333, 0.1283], ["C", 0.0, 0.3333, 0.1283], ["Si", 0.1667, 0.6667, 0.171], ["Si", 0.3333, 0.0, 0.171], ["Si", 0.1667, 0.1667, 0.171], ["Si", 0.3333, 0.5, 0.171], ["Si", 0.5, 0.8333, 0.171], ["Si", 0.5, 0.3333, 0.171], ["Si", 0.6667, 0.6667, 0.171], ["Si", 0.8333, 0.0, 0.171], ["Si", 0.6667, 0.1667, 0.171], ["Si", 0.8333, 0.5, 0.171], ["Si", 0.0, 0.8333, 0.171], ["Si", 0.0, 0.3333, 0.171], ["C", 1.0, 0.5, 0.1852], ["C", 0.1667, 0.8333, 0.1852], ["C", 0.0, 0.0, 0.1852], ["C", 0.1667, 0.3333, 0.1852], ["C", 0.3333, 0.6667, 0.1852], ["C", 0.3333, 0.1667, 0.1852], ["C", 0.5, 0.5, 0.1852], ["C", 0.6667, 0.8333, 0.1852], ["C", 0.5, 1.0, 0.1852], ["C", 0.6667, 0.3333, 0.1852], ["C", 0.8333, 0.6667, 0.1852], ["C", 0.8333, 0.1667, 0.1852], ["Si", 1.0, 0.5, 0.228], ["Si", 0.1667, 0.8333, 0.228], ["Si", 0.0, 0.0, 0.228], ["Si", 0.1667, 0.3333, 0.228], ["Si", 0.3333, 0.6667, 0.228], ["Si", 0.3333, 0.1667, 0.228], ["Si", 0.5, 0.5, 0.228], ["Si", 0.6667, 0.8333, 0.228], ["Si", 0.5, 1.0, 0.228], ["Si", 0.6667, 0.3333, 0.228], ["Si", 0.8333, 0.6667, 0.228], ["Si", 0.8333, 0.1667, 0.228], ["C", 0.1667, 0.6667, 0.2423], ["C", 0.3333, 0.0, 0.2423], ["C", 0.1667, 0.1667, 0.2423], ["C", 0.3333, 0.5, 0.2423], ["C", 0.5, 0.8333, 0.2423], ["C", 0.5, 0.3333, 0.2423], ["C", 0.6667, 0.6667, 0.2423], ["C", 0.8333, 0.0, 0.2423], ["C", 0.6667, 0.1667, 0.2423], ["C", 0.8333, 0.5, 0.2423], ["C", 0.0, 0.8333, 0.2423], ["C", 0.0, 0.3333, 0.2423], ["H", 0.1667, 0.6667, 0.2665], ["H", 0.3333, 0.0, 0.2665], ["H", 0.1667, 0.1667, 0.2665], ["H", 0.3333, 0.5, 0.2665], ["H", 0.5, 0.8333, 0.2665], ["H", 0.5, 0.3333, 0.2665], ["H", 0.6667, 0.6667, 0.2665], ["H", 0.8333, 0.0, 0.2665], ["H", 0.6667, 0.1667, 0.2665], ["H", 0.8333, 0.5, 0.2665], ["H", 0.0, 0.8333, 0.2665], ["H", 0.0, 0.3333, 0.2665], ["Be", 0.8795, 0.8328, 0.8421], ["O", 0.1003, 0.6905, 0.9118], ["Ti", 0.7075, 0.9877, 0.8366], ["O", 0.2675, 0.9538, 0.8361], ["O", 0.6068, 0.4452, 0.7142], ["O", 0.494, 0.6408, 0.7127], ["Ti", 0.9113, 0.2755, 0.7852], ["Ti", 0.6559, 0.3162, 0.8191], ["O", 0.8842, 0.8158, 0.8068], ["O", 0.5056, 0.0108, 0.9616], ["O", 0.8061, 0.1471, 0.9641], ["O", 0.5291, 0.3675, 0.8044], ["O", 0.6519, 0.1156, 0.7118], ["O", 0.556, 0.1477, 0.8368], ["O", 0.9788, 0.6391, 0.8232], ["Be", 0.3191, 0.2279, 0.9052], ["O", 0.6562, 0.8542, 0.8052], ["O", 0.0144, 0.3928, 0.8247], ["Ti", 0.3588, 0.5143, 0.6851], ["O", 0.5185, 0.9097, 0.8534], ["O", 0.5132, 0.6547, 0.8762], ["Be", 0.2437, 0.5081, 0.7678], ["O", 0.2217, 0.1724, 0.8238], ["O", 0.36, 0.6684, 0.6566], ["O", 0.6795, 0.3115, 0.9632], ["O", 0.8096, 0.5389, 0.9167], ["O", 0.4132, 0.9304, 0.7905], ["Be", 0.0709, 0.3755, 0.7264], ["Ti", 0.4153, 0.0304, 0.865], ["Be", 0.1666, 0.0204, 0.8386], ["O", 0.8027, 0.1818, 0.8645], ["Be", 0.4518, 0.7635, 0.7292], ["O", 0.0304, 0.9438, 0.8567], ["O", 0.3154, 0.1666, 0.6567], ["Ti", 0.9891, 0.0292, 0.8909], ["Be", 0.1605, 0.2565, 0.6879], ["O", 0.9966, 0.0091, 0.7531], ["O", 0.8333, 0.1813, 0.6564], ["Be", 0.1084, 0.5627, 0.8928], ["O", 0.3694, 0.396, 0.9074], ["O", 0.5811, 0.8783, 0.7505], ["O", 0.1694, 0.8707, 0.6583], ["Be", 0.9531, 0.2403, 0.8438], ["Ti", 0.4895, 0.3036, 0.6866], ["O", 0.1403, 0.9814, 0.7059], ["O", 0.4979, 0.9804, 0.6568], ["O", 0.3203, 0.337, 0.701], ["O", 0.34, 0.6657, 0.7584], ["O", 0.6522, 0.8436, 0.6589], ["O", 0.8686, 0.6723, 0.6557], ["O", 0.9793, 0.4946, 0.9617], ["O", 0.6892, 0.6785, 0.7631], ["O", 0.8456, 0.6886, 0.9654], ["Be", 0.2726, 0.9119, 0.8018], ["O", 0.1719, 0.3406, 0.6579], ["O", 0.0533, 0.2022, 0.8641], ["O", 0.0822, 0.4005, 0.7617], ["O", 0.7002, 0.8656, 0.9624], ["Ti", 0.3437, 0.2858, 0.7929], ["O", 0.3693, 0.876, 0.8966], ["O", 0.1725, 0.6232, 0.8597], ["Be", 0.9342, 0.0864, 0.7334], ["Ti", 0.8309, 0.1933, 0.6966], ["Ti", 0.9516, 0.72, 0.9315], ["Ti", 0.4702, 0.8052, 0.7856], ["Ti", 0.659, 0.6315, 0.7249], ["O", 0.7738, 0.4203, 0.8517], ["O", 0.6296, 0.3232, 0.6579], ["Be", 0.4831, 0.8305, 0.6706], ["O", 0.276, 0.602, 0.9084], ["Ti", 0.0554, 0.5554, 0.6945], ["O", 0.3269, 0.6673, 0.962], ["O", 0.0387, 0.2252, 0.7114], ["O", 0.9527, 0.9637, 0.659], ["O", 0.1627, 0.8237, 0.9604], ["O", 0.927, 0.3872, 0.7124], ["O", 0.9562, 0.4165, 0.8961], ["O", 0.4187, 0.1132, 0.6988], ["O", 0.3127, 0.4407, 0.7896], ["O", 0.8042, 0.0048, 0.708], ["O", 0.4352, 0.8493, 0.7028], ["Be", 0.4966, 0.0179, 0.6959], ["O", 0.021, 0.6928, 0.7097], ["Be", 0.993, 0.7629, 0.8018], ["Ti", 0.3761, 0.7202, 0.8661], ["O", 0.8084, 0.7772, 0.7019], ["Be", 0.8363, 0.3422, 0.8712], ["Be", 0.8462, 0.5874, 0.846], ["O", 0.3764, 0.6735, 0.8229], ["Be", 0.2661, 0.0293, 0.68], ["O", 0.7758, 0.6722, 0.8562], ["Be", 0.693, 0.0202, 0.7357], ["Be", 0.8277, 0.0119, 0.9494], ["Be", 0.3355, 0.5159, 0.8212], ["Be", 0.6521, 0.1465, 0.9502], ["O", 0.9333, 0.8497, 0.911], ["O", 0.1557, 0.1285, 0.9135], ["O", 0.1989, 0.5139, 0.7069], ["O", 0.2996, 0.1665, 0.7615], ["Be", 0.7939, 0.9007, 0.6809], ["O", 0.2972, 0.1597, 0.9622], ["O", 0.7668, 0.3155, 0.7881], ["Ti", 0.9838, 0.8066, 0.6845], ["O", 0.486, 0.4872, 0.6576], ["Ti", 0.2733, 0.7721, 0.931], ["Ti", 0.8372, 0.4015, 0.9317], ["Ti", 0.1457, 0.9919, 0.7486], ["Be", 0.1948, 0.2676, 0.8474], ["Be", 0.1486, 0.1145, 0.9485], ["O", 0.7743, 0.8967, 0.8603], ["O", 0.1842, 0.3556, 0.9621], ["Be", 0.7509, 0.7903, 0.7893], ["O", 0.4813, 0.5201, 0.9627], ["O", 0.1336, 0.865, 0.7822], ["Be", 0.0587, 0.5527, 0.8331], ["O", 0.7073, 0.2046, 0.9164], ["O", 0.3831, 0.1557, 0.8844], ["O", 0.8517, 0.0529, 0.9133], ["O", 0.0122, 0.5112, 0.6559], ["O", 0.3216, 0.4241, 0.8491], ["Be", 0.7902, 0.1423, 0.8995], ["Ti", 0.3304, 0.4948, 0.9397], ["Be", 0.409, 0.4868, 0.8782], ["O", 0.8403, 0.1427, 0.7532], ["O", 0.8693, 0.1301, 0.8144], ["O", 0.996, 0.0328, 0.964], ["Be", 0.6766, 0.7242, 0.8681]]}, "structure_after_r2scan": {"lattice_angstrom": [[9.228, 5.328, 0.0], [-9.228, 5.328, 0.0], [0.0, 0.0, 44.166]], "sites_fractional": [["Si", 0.0005, 0.4996, 0.6195], ["Si", 0.1686, 0.8393, 0.621], ["Si", 0.9898, 0.9914, 0.622], ["Si", 0.1661, 0.3313, 0.621], ["Si", 0.3361, 0.6644, 0.6199], ["Si", 0.3287, 0.1647, 0.6201], ["Si", 0.499, 0.4971, 0.6202], ["Si", 0.6645, 0.8332, 0.6217], ["Si", 0.5002, 0.9972, 0.6208], ["Si", 0.6597, 0.3294, 0.6211], ["Si", 0.8384, 0.6647, 0.6198], ["Si", 0.8324, 0.1678, 0.6198], ["C", 0.1686, 0.6694, 0.6075], ["C", 0.3353, 0.0013, 0.6064], ["C", 0.1596, 0.1612, 0.6074], ["C", 0.3322, 0.4971, 0.606], ["C", 0.4998, 0.8315, 0.6058], ["C", 0.4962, 0.3311, 0.6059], ["C", 0.6682, 0.6664, 0.6079], ["C", 0.83, 0.9991, 0.6068], ["C", 0.6649, 0.1659, 0.6068], ["C", 0.8303, 0.4946, 0.6065], ["C", 0.0007, 0.8337, 0.6057], ["C", 0.0009, 0.3331, 0.6063], ["Si", 0.1673, 0.6678, 0.5639], ["Si", 0.3338, 0.0001, 0.5636], ["Si", 0.1647, 0.1651, 0.564], ["Si", 0.333, 0.4992, 0.5634], ["Si", 0.5002, 0.8331, 0.5634], ["Si", 0.4992, 0.3328, 0.5634], ["Si", 0.6669, 0.6668, 0.5641], ["Si", 0.8327, 0.9996, 0.5638], ["Si", 0.6661, 0.1665, 0.5638], ["Si", 0.8323, 0.4984, 0.5636], ["Si", 0.0005, 0.834, 0.5634], ["Si", 0.0003, 0.3331, 0.5635], ["C", 0.1667, 0.5, 0.5493], ["C", 0.3333, 0.8333, 0.5493], ["C", 0.1667, 1.0, 0.5493], ["C", 0.3333, 0.3333, 0.5493], ["C", 0.5, 0.6667, 0.5493], ["C", 0.5, 0.1667, 0.5493], ["C", 0.6667, 0.5, 0.5493], ["C", 0.8333, 0.8333, 0.5493], ["C", 0.6667, 1.0, 0.5493], ["C", 0.8333, 0.3333, 0.5493], ["C", 0.0, 0.6667, 0.5493], ["C", 0.0, 0.1667, 0.5493], ["Si", 0.1667, 0.5, 0.5065], ["Si", 0.3333, 0.8333, 0.5065], ["Si", 0.1667, 1.0, 0.5065], ["Si", 0.3333, 0.3333, 0.5065], ["Si", 0.5, 0.6667, 0.5065], ["Si", 0.5, 0.1667, 0.5065], ["Si", 0.6667, 0.5, 0.5065], ["Si", 0.8333, 0.8333, 0.5065], ["Si", 0.6667, 1.0, 0.5065], ["Si", 0.8333, 0.3333, 0.5065], ["Si", 0.0, 0.6667, 0.5065], ["Si", 0.0, 0.1667, 0.5065], ["C", 0.1667, 0.6667, 0.4922], ["C", 0.3333, 0.0, 0.4922], ["C", 0.1667, 0.1667, 0.4922], ["C", 0.3333, 0.5, 0.4922], ["C", 0.5, 0.8333, 0.4922], ["C", 0.5, 0.3333, 0.4922], ["C", 0.6667, 0.6667, 0.4922], ["C", 0.8333, 0.0, 0.4922], ["C", 0.6667, 0.1667, 0.4922], ["C", 0.8333, 0.5, 0.4922], ["C", 0.0, 0.8333, 0.4922], ["C", 0.0, 0.3333, 0.4922], ["Si", 0.1667, 0.6667, 0.4494], ["Si", 0.3333, 0.0, 0.4494], ["Si", 0.1667, 0.1667, 0.4494], ["Si", 0.3333, 0.5, 0.4494], ["Si", 0.5, 0.8333, 0.4494], ["Si", 0.5, 0.3333, 0.4494], ["Si", 0.6667, 0.6667, 0.4494], ["Si", 0.8333, 0.0, 0.4494], ["Si", 0.6667, 0.1667, 0.4494], ["Si", 0.8333, 0.5, 0.4494], ["Si", 0.0, 0.8333, 0.4494], ["Si", 0.0, 0.3333, 0.4494], ["C", 1.0, 0.5, 0.4353], ["C", 0.1667, 0.8333, 0.4353], ["C", 0.0, 0.0, 0.4353], ["C", 0.1667, 0.3333, 0.4353], ["C", 0.3333, 0.6667, 0.4353], ["C", 0.3333, 0.1667, 0.4353], ["C", 0.5, 0.5, 0.4353], ["C", 0.6667, 0.8333, 0.4353], ["C", 0.5, 1.0, 0.4353], ["C", 0.6667, 0.3333, 0.4353], ["C", 0.8333, 0.6667, 0.4353], ["C", 0.8333, 0.1667, 0.4353], ["Si", 1.0, 0.5, 0.3924], ["Si", 0.1667, 0.8333, 0.3924], ["Si", 0.0, 0.0, 0.3924], ["Si", 0.1667, 0.3333, 0.3924], ["Si", 0.3333, 0.6667, 0.3924], ["Si", 0.3333, 0.1667, 0.3924], ["Si", 0.5, 0.5, 0.3924], ["Si", 0.6667, 0.8333, 0.3924], ["Si", 0.5, 1.0, 0.3924], ["Si", 0.6667, 0.3333, 0.3924], ["Si", 0.8333, 0.6667, 0.3924], ["Si", 0.8333, 0.1667, 0.3924], ["C", 0.1667, 0.6667, 0.3782], ["C", 0.3333, 0.0, 0.3782], ["C", 0.1667, 0.1667, 0.3782], ["C", 0.3333, 0.5, 0.3782], ["C", 0.5, 0.8333, 0.3782], ["C", 0.5, 0.3333, 0.3782], ["C", 0.6667, 0.6667, 0.3782], ["C", 0.8333, 0.0, 0.3782], ["C", 0.6667, 0.1667, 0.3782], ["C", 0.8333, 0.5, 0.3782], ["C", 0.0, 0.8333, 0.3782], ["C", 0.0, 0.3333, 0.3782], ["H", 0.1667, 0.6667, 0.3539], ["H", 0.3333, 0.0, 0.3539], ["H", 0.1667, 0.1667, 0.3539], ["H", 0.3333, 0.5, 0.3539], ["H", 0.5, 0.8333, 0.3539], ["H", 0.5, 0.3333, 0.3539], ["H", 0.6667, 0.6667, 0.3539], ["H", 0.8333, 0.0, 0.3539], ["H", 0.6667, 0.1667, 0.3539], ["H", 0.8333, 0.5, 0.3539], ["H", 0.0, 0.8333, 0.3539], ["H", 0.0, 0.3333, 0.3539], ["Si", 0.9972, 0.4985, 0.9996], ["Si", 0.1676, 0.8333, 0.9991], ["Si", 0.9997, 0.0052, 0.0013], ["Si", 0.1693, 0.3363, 0.0004], ["Si", 0.3347, 0.6682, 0.0006], ["Si", 0.33, 0.1657, 0.9987], ["Si", 0.5015, 0.5042, 0.0001], ["Si", 0.6732, 0.838, 0.9982], ["Si", 0.5001, 0.9994, 0.9986], ["Si", 0.6692, 0.3299, 0.9994], ["Si", 0.8351, 0.6695, 0.0013], ["Si", 0.8301, 0.1628, 0.0009], ["C", 0.1657, 0.6659, 0.0134], ["C", 0.3335, 1.0, 0.013], ["C", 0.1681, 0.1701, 0.0148], ["C", 0.3342, 0.502, 0.0147], ["C", 0.502, 0.8339, 0.0131], ["C", 0.501, 0.3337, 0.0119], ["C", 0.6676, 0.6686, 0.0139], ["C", 0.8342, 0.001, 0.0157], ["C", 0.665, 0.1646, 0.0149], ["C", 0.8325, 0.4996, 0.0141], ["C", 0.0036, 0.8376, 0.0139], ["C", 0.9998, 0.3331, 0.0132], ["Si", 0.1663, 0.6665, 0.0567], ["Si", 0.3333, 0.9998, 0.0563], ["Si", 0.1669, 0.1674, 0.0571], ["Si", 0.3334, 0.5003, 0.0572], ["Si", 0.5008, 0.8337, 0.0563], ["Si", 0.5003, 0.3332, 0.0561], ["Si", 0.6666, 0.6672, 0.0567], ["Si", 0.8332, 0.9999, 0.0574], ["Si", 0.6659, 0.1657, 0.0571], ["Si", 0.8328, 0.4993, 0.0569], ["Si", 0.0012, 0.8345, 0.0569], ["Si", 0.9999, 0.333, 0.0567], ["C", 0.1667, 0.5, 0.0711], ["C", 0.3333, 0.8333, 0.0711], ["C", 0.1667, 1.0, 0.0711], ["C", 0.3333, 0.3333, 0.0711], ["C", 0.5, 0.6667, 0.0711], ["C", 0.5, 0.1667, 0.0711], ["C", 0.6667, 0.5, 0.0711], ["C", 0.8333, 0.8333, 0.0711], ["C", 0.6667, 1.0, 0.0711], ["C", 0.8333, 0.3333, 0.0711], ["C", 0.0, 0.6667, 0.0711], ["C", 0.0, 0.1667, 0.0711], ["Si", 0.1667, 0.5, 0.114], ["Si", 0.3333, 0.8333, 0.114], ["Si", 0.1667, 1.0, 0.114], ["Si", 0.3333, 0.3333, 0.114], ["Si", 0.5, 0.6667, 0.114], ["Si", 0.5, 0.1667, 0.114], ["Si", 0.6667, 0.5, 0.114], ["Si", 0.8333, 0.8333, 0.114], ["Si", 0.6667, 1.0, 0.114], ["Si", 0.8333, 0.3333, 0.114], ["Si", 0.0, 0.6667, 0.114], ["Si", 0.0, 0.1667, 0.114], ["C", 0.1667, 0.6667, 0.1283], ["C", 0.3333, 0.0, 0.1283], ["C", 0.1667, 0.1667, 0.1283], ["C", 0.3333, 0.5, 0.1283], ["C", 0.5, 0.8333, 0.1283], ["C", 0.5, 0.3333, 0.1283], ["C", 0.6667, 0.6667, 0.1283], ["C", 0.8333, 0.0, 0.1283], ["C", 0.6667, 0.1667, 0.1283], ["C", 0.8333, 0.5, 0.1283], ["C", 0.0, 0.8333, 0.1283], ["C", 0.0, 0.3333, 0.1283], ["Si", 0.1667, 0.6667, 0.171], ["Si", 0.3333, 0.0, 0.171], ["Si", 0.1667, 0.1667, 0.171], ["Si", 0.3333, 0.5, 0.171], ["Si", 0.5, 0.8333, 0.171], ["Si", 0.5, 0.3333, 0.171], ["Si", 0.6667, 0.6667, 0.171], ["Si", 0.8333, 0.0, 0.171], ["Si", 0.6667, 0.1667, 0.171], ["Si", 0.8333, 0.5, 0.171], ["Si", 0.0, 0.8333, 0.171], ["Si", 0.0, 0.3333, 0.171], ["C", 1.0, 0.5, 0.1852], ["C", 0.1667, 0.8333, 0.1852], ["C", 0.0, 0.0, 0.1852], ["C", 0.1667, 0.3333, 0.1852], ["C", 0.3333, 0.6667, 0.1852], ["C", 0.3333, 0.1667, 0.1852], ["C", 0.5, 0.5, 0.1852], ["C", 0.6667, 0.8333, 0.1852], ["C", 0.5, 1.0, 0.1852], ["C", 0.6667, 0.3333, 0.1852], ["C", 0.8333, 0.6667, 0.1852], ["C", 0.8333, 0.1667, 0.1852], ["Si", 1.0, 0.5, 0.228], ["Si", 0.1667, 0.8333, 0.228], ["Si", 0.0, 0.0, 0.228], ["Si", 0.1667, 0.3333, 0.228], ["Si", 0.3333, 0.6667, 0.228], ["Si", 0.3333, 0.1667, 0.228], ["Si", 0.5, 0.5, 0.228], ["Si", 0.6667, 0.8333, 0.228], ["Si", 0.5, 1.0, 0.228], ["Si", 0.6667, 0.3333, 0.228], ["Si", 0.8333, 0.6667, 0.228], ["Si", 0.8333, 0.1667, 0.228], ["C", 0.1667, 0.6667, 0.2423], ["C", 0.3333, 0.0, 0.2423], ["C", 0.1667, 0.1667, 0.2423], ["C", 0.3333, 0.5, 0.2423], ["C", 0.5, 0.8333, 0.2423], ["C", 0.5, 0.3333, 0.2423], ["C", 0.6667, 0.6667, 0.2423], ["C", 0.8333, 0.0, 0.2423], ["C", 0.6667, 0.1667, 0.2423], ["C", 0.8333, 0.5, 0.2423], ["C", 0.0, 0.8333, 0.2423], ["C", 0.0, 0.3333, 0.2423], ["H", 0.1667, 0.6667, 0.2665], ["H", 0.3333, 0.0, 0.2665], ["H", 0.1667, 0.1667, 0.2665], ["H", 0.3333, 0.5, 0.2665], ["H", 0.5, 0.8333, 0.2665], ["H", 0.5, 0.3333, 0.2665], ["H", 0.6667, 0.6667, 0.2665], ["H", 0.8333, 0.0, 0.2665], ["H", 0.6667, 0.1667, 0.2665], ["H", 0.8333, 0.5, 0.2665], ["H", 0.0, 0.8333, 0.2665], ["H", 0.0, 0.3333, 0.2665], ["Be", 0.8964, 0.8221, 0.8424], ["O", 0.118, 0.6837, 0.9131], ["Ti", 0.7239, 0.9784, 0.8373], ["O", 0.2856, 0.9442, 0.837], ["O", 0.6107, 0.4399, 0.7141], ["O", 0.501, 0.6353, 0.7128], ["Ti", 0.9276, 0.2654, 0.7859], ["Ti", 0.674, 0.3071, 0.8202], ["O", 0.8985, 0.8025, 0.807], ["O", 0.5061, 0.004, 0.9613], ["O", 0.8106, 0.1436, 0.9639], ["O", 0.5462, 0.3579, 0.8057], ["O", 0.6598, 0.109, 0.7128], ["O", 0.5744, 0.1381, 0.8376], ["O", 0.9977, 0.6305, 0.8239], ["Be", 0.3307, 0.217, 0.9068], ["O", 0.6734, 0.8451, 0.8058], ["O", 0.0321, 0.3833, 0.8255], ["Ti", 0.3644, 0.5104, 0.6849], ["O", 0.5373, 0.9006, 0.8543], ["O", 0.5312, 0.6453, 0.8773], ["Be", 0.2576, 0.4964, 0.7689], ["O", 0.2418, 0.1627, 0.825], ["O", 0.3626, 0.665, 0.6571], ["O", 0.6842, 0.3062, 0.9626], ["O", 0.8258, 0.5312, 0.9166], ["O", 0.4297, 0.9197, 0.792], ["Be", 0.079, 0.3694, 0.7268], ["Ti", 0.4329, 0.0219, 0.8662], ["Be", 0.1853, 0.0104, 0.8398], ["O", 0.821, 0.1743, 0.8649], ["Be", 0.4616, 0.7568, 0.7297], ["O", 0.0467, 0.9323, 0.857], ["O", 0.3189, 0.1625, 0.6572], ["Ti", 0.9991, 0.0167, 0.891], ["Be", 0.1667, 0.2521, 0.6876], ["O", 0.0101, 0.0052, 0.7539], ["O", 0.8368, 0.177, 0.657], ["Be", 0.1259, 0.5559, 0.8939], ["O", 0.3794, 0.3846, 0.9084], ["O", 0.5927, 0.869, 0.7508], ["O", 0.1728, 0.8675, 0.6583], ["Be", 0.971, 0.2301, 0.844], ["Ti", 0.4936, 0.2986, 0.6863], ["O", 0.1482, 0.9746, 0.7066], ["O", 0.5, 0.9759, 0.6574], ["O", 0.3254, 0.3328, 0.7012], ["O", 0.3519, 0.6548, 0.7597], ["O", 0.6559, 0.84, 0.6593], ["O", 0.8731, 0.6692, 0.6557], ["O", 0.9839, 0.4927, 0.9621], ["O", 0.6989, 0.6696, 0.7633], ["O", 0.8512, 0.6831, 0.965], ["Be", 0.2887, 0.9028, 0.8027], ["O", 0.1769, 0.3384, 0.6581], ["O", 0.0701, 0.1916, 0.8641], ["O", 0.097, 0.3899, 0.7621], ["O", 0.7039, 0.8619, 0.9625], ["Ti", 0.3606, 0.2762, 0.7939], ["O", 0.3867, 0.868, 0.897], ["O", 0.1891, 0.6146, 0.8605], ["Be", 0.9447, 0.0796, 0.7335], ["Ti", 0.8381, 0.1873, 0.6971], ["Ti", 0.9644, 0.7105, 0.9327], ["Ti", 0.4854, 0.7941, 0.7863], ["Ti", 0.6663, 0.6262, 0.7248], ["O", 0.7937, 0.4121, 0.8525], ["O", 0.6332, 0.3201, 0.6581], ["Be", 0.4868, 0.8265, 0.671], ["O", 0.2942, 0.5967, 0.9084], ["Ti", 0.0584, 0.5468, 0.695], ["O", 0.3298, 0.6625, 0.9624], ["O", 0.0457, 0.219, 0.7114], ["O", 0.9569, 0.9603, 0.6592], ["O", 0.1687, 0.8206, 0.9608], ["O", 0.9333, 0.3796, 0.7139], ["O", 0.9735, 0.4085, 0.8973], ["O", 0.4255, 0.1089, 0.6992], ["O", 0.327, 0.4299, 0.7908], ["O", 0.8124, 0.9984, 0.7084], ["O", 0.4425, 0.8446, 0.7038], ["Be", 0.5037, 0.0132, 0.6964], ["O", 0.0265, 0.6863, 0.7097], ["Be", 0.0104, 0.7534, 0.8022], ["Ti", 0.3923, 0.7111, 0.8675], ["O", 0.8154, 0.7725, 0.7022], ["Be", 0.8574, 0.3349, 0.8719], ["Be", 0.8654, 0.5791, 0.8467], ["O", 0.3954, 0.6636, 0.8241], ["Be", 0.2722, 0.0252, 0.6802], ["O", 0.7932, 0.6624, 0.8569], ["Be", 0.7032, 0.0116, 0.7358], ["Be", 0.8351, 0.0064, 0.9498], ["Be", 0.3553, 0.5066, 0.8223], ["Be", 0.6558, 0.1387, 0.9499], ["O", 0.9481, 0.8406, 0.9116], ["O", 0.1654, 0.1172, 0.9137], ["O", 0.2039, 0.5091, 0.7075], ["O", 0.3144, 0.157, 0.7624], ["Be", 0.7999, 0.8964, 0.6807], ["O", 0.3018, 0.1565, 0.9624], ["O", 0.7852, 0.308, 0.7891], ["Ti", 0.9902, 0.8014, 0.6842], ["O", 0.4899, 0.4843, 0.6576], ["Ti", 0.2895, 0.7743, 0.9327], ["Ti", 0.8464, 0.3909, 0.9322], ["Ti", 0.1578, 0.9851, 0.7492], ["Be", 0.2139, 0.258, 0.8484], ["Be", 0.1527, 0.1051, 0.9486], ["O", 0.7922, 0.8872, 0.8608], ["O", 0.1881, 0.3532, 0.9622], ["Be", 0.7654, 0.7794, 0.7897], ["O", 0.4884, 0.5189, 0.963], ["O", 0.1504, 0.8582, 0.7828], ["Be", 0.0776, 0.5439, 0.8336], ["O", 0.7151, 0.1941, 0.9158], ["O", 0.3946, 0.1435, 0.8856], ["O", 0.8625, 0.0436, 0.9135], ["O", 0.0129, 0.5046, 0.6565], ["O", 0.3405, 0.4144, 0.8501], ["Be", 0.8007, 0.1321, 0.8997], ["Ti", 0.3375, 0.4866, 0.9397], ["Be", 0.4268, 0.4773, 0.8793], ["O", 0.8505, 0.1331, 0.754], ["O", 0.887, 0.1201, 0.8149], ["O", 0.0002, 0.0296, 0.9641], ["Be", 0.6945, 0.7148, 0.8692]]}, "definitions": "The barrier for holes is the channel's valence edge less the insulator's, and that for electrons is the insulator's conduction edge less the channel's. By our own rule, the glass's valence edge passes over one filled level for every 20 anions, which in oxides usually puts it 0.2 to 0.7 eV under the highest, and with nitrogen can put it further. Its conduction edge passes over up to as many empty levels that are spread over fewer than ten atoms.", "run_times": ["r²SCAN and HSE06 on the channel's crystal (8 atoms): 8 s on 16 vCPUs (Intel Xeon).", "melt, quench and vibrations of the glass with PET-MAD, 6 runs (120 atoms): 2,439 to 3,404 s each on 4 vCPUs (AMD EPYC).", "r²SCAN relaxation of the glass in the DFT code, 6 runs (120 atoms): 126 to 853 s each on 16 vCPUs (AMD EPYC, Intel Xeon).", "levels of the glass in the DFT code, once with HSE06 and twice with dielectric-dependent PBE0, 6 runs (120 atoms): 189 to 798 s each on 16 vCPUs (AMD EPYC, Intel Xeon).", "melt and quench of the insulator on the channel with PET-MAD, 10 runs (295 atoms): 785 to 1,847 s each on 16 vCPUs (AMD EPYC, Intel Xeon).", "r²SCAN relaxation of the stack in the DFT code, 10 runs (391 atoms): 169 to 336 s each on 16 vCPUs (AMD EPYC, Intel Xeon)."]}